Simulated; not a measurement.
{"formula": "LaPdScTe3", "space_group": "P2_1/m", "property": "Seebeck coefficient against doping and temperature", "of": {"carriers": "electrons"}, "method": {"name": "Boltzmann equation at a constant relaxation time, on r²SCAN's bands with spin–orbit coupling and without rVV10", "program": "The DFT code and BoltzTraP2 26.3.1", "known_error": "In our tests on six undoped semimetals at 300 K, it had the wrong sign in four, and missed the measured coefficients by 9 to 177 μV/K. In later tests with the DFT code on ScAs and WSi₂, whose bands overlap by over 1 eV, it had the right signs, and missed their small coefficients by up to 7 μV/K. Our only test on a doped crystal whose bands overlap by over 0.1 eV in r²SCAN was Cu₃SbSe₄, which is really a semiconductor, and there it missed measured coefficients by up to 340 μV/K. Our checks add no k-points between the lines that a note describes, so a value can occasionally be off by several times what they show, above all where many bands cross near an edge, as in a supercell."}, "notes": ["Each mass is that of one parabolic band with as many electrons and the same conductivity or Seebeck coefficient. Those are of the electrons alone, and count the undoped crystal's own among them.", "The values without an axis are for grains of all orientations side by side. In so low a symmetry the axes are the conductivity's principal ones, which are found anew at each doping and temperature.", "While one sign of carrier conducts, the coefficient depends on how the relaxation time changes with energy, and not on its length. The second set of values has scattering in proportion to the density of states, which in doped crystals missed measurements by more, nearly always falling short, and sometimes had the wrong sign. Among undoped semimetals it had the measured sign in CoSi, NbP, NbAs, TaAs and ScAs, but on r²SCAN's bands not in Fe₂VAl.", "Doping only moves the Fermi level in the static crystal's bands, which is crude at 10²¹ per cm³. Phonon drag and polarons are left out, and whether the crystal can be so doped or so heated isn't calculated."], "caution": "Some of these results are doubtful; see the notes after them.", "values": {"net_doping_per_cm3": [1e+18, 1e+19, 1e+20, 1e+21], "seebeck_coefficient_microvolt_per_K": {"300 K": [-3, -5, -23, -25], "600 K": [-11, -14, -39, -46], "900 K": [-26, -28, -49, -62]}, "seebeck_coefficient_with_scattering_by_density_of_states_microvolt_per_K": {"300 K": [-20, -22, -29, -8], "600 K": [-23, -24, -30, -15], "900 K": [-25, -26, -30, -20]}, "seebeck_coefficient_by_axis_microvolt_per_K": {"best conducting": {"300 K": [19, 16, -39, -28], "600 K": [16, 13, -24, -53], "900 K": [-1, -4, -32, -71]}, "second": {"300 K": [-33, -34, -15, -21], "600 K": [-52, -54, -66, -39], "900 K": [-65, -67, -78, -52]}, "third": {"300 K": [9, 9, 11, -21], "600 K": [8, 8, 7, -40], "900 K": [5, 5, 0, -50]}}, "conductivity_over_relaxation_time_1e18_per_ohm_m_s": {"300 K": [8.3, 8.3, 9.1, 37], "600 K": [9.9, 9.9, 11, 36], "900 K": [12, 12, 13, 35]}, "conductivity_over_relaxation_time_by_axis_1e18_per_ohm_m_s": {"best conducting": {"300 K": [12, 12, 13, 57], "600 K": [15, 15, 15, 56], "900 K": [19, 19, 19, 54]}, "second": {"300 K": [9.6, 9.8, 12, 50], "600 K": [12, 12, 14, 48], "900 K": [14, 14, 16, 46]}, "third": {"300 K": [3.2, 3.2, 3.0, 4.6], "600 K": [3.2, 3.1, 3.0, 4.6], "900 K": [3.2, 3.2, 3.1, 4.6]}}, "undoped_seebeck_coefficient_microvolt_per_K": {"300 K": -2, "600 K": -11, "900 K": -25}, "undoped_seebeck_coefficient_with_scattering_by_density_of_states_microvolt_per_K": {"300 K": -20, "600 K": -23, "900 K": -25}, "undoped_seebeck_coefficient_by_axis_microvolt_per_K": {"best conducting": {"300 K": 19, "600 K": 17, "900 K": -1}, "second": {"300 K": -33, "600 K": -52, "900 K": -65}, "third": {"300 K": 9, "600 K": 8, "900 K": 5}}, "undoped_conductivity_over_relaxation_time_1e18_per_ohm_m_s": {"300 K": 8.3, "600 K": 9.9, "900 K": 12}, "undoped_conductivity_over_relaxation_time_by_axis_1e18_per_ohm_m_s": {"best conducting": {"300 K": 12, "600 K": 15, "900 K": 19}, "second": {"300 K": 9.6, "600 K": 12, "900 K": 14}, "third": {"300 K": 3.2, "600 K": 3.2, "900 K": 3.2}}, "undoped_carriers_of_each_sign_per_cm3": {"300 K": 6.9e+19, "600 K": 9.6e+19, "900 K": 1.4e+20}, "fermi_level_above_the_conduction_band_bottom_eV": {"300 K": [0.09, 0.1, 0.14, 0.45], "600 K": [0.1, 0.1, 0.14, 0.44], "900 K": [0.1, 0.1, 0.14, 0.43]}, "conductivity_mass_in_electron_masses": {"300 K": [0.44, 0.44, 0.47, 0.76], "600 K": [0.49, 0.49, 0.52, 0.78], "900 K": [0.56, 0.56, 0.58, 0.81]}, "seebeck_mass_in_electron_masses": {"300 K": [0.53, 0.52, 0.52, 0.82], "600 K": [0.56, 0.56, 0.57, 0.78], "900 K": [0.61, 0.61, 0.63, 0.73]}, "highest_power_factor_over_relaxation_time_1e10_W_per_m_K2_s": {"300 K": 2.7, "600 K": 8.8, "900 K": 15}, "doping_at_that_power_factor_per_cm3": {"300 K": 6e+20, "600 K": 6e+20, "900 K": 7e+20}, "seebeck_coefficient_at_that_power_factor_microvolt_per_K": {"300 K": -34, "600 K": -59, "900 K": -73}, "overlap_of_these_bands_eV": 0.19}, "structure": {"cell": {"a": 7.898, "b": 4.207, "c": 10.084, "beta": 104.04}, "sites": [["La", "2e", 0.2209, 0.25, 0.2963], ["Pd", "2e", 0.0835, 0.25, 0.5949], ["Sc", "2e", 0.6898, 0.25, 0.1757], ["Te", "2e", 0.0723, 0.25, 0.8588], ["Te", "2e", 0.579, 0.25, 0.8651], ["Te", "2e", 0.7138, 0.25, 0.459]], "relaxed_in": "r²SCAN+rVV10", "starting_structure": "a calculated one from the Alexandria database"}, "ground_state": {"method": "r²SCAN+rVV10", "program": "dft", "energy_above_hull_meV_per_atom": 7, "magnetic_order": "none"}, "notes_on_the_results": {"notes": ["The undoped crystal's own electrons and holes change the coefficient by 10 μV/K or more up to 10²⁰ per cm³ at 300 K, up to 10²⁰ at 600 K and up to 10²⁰ at 900 K, and the second set's often at heavier doping and lower temperature too. Those values hang on the overlap, and on giving electrons and holes the same relaxation time. r²SCAN can close a real gap.", "The bands have an overlap of 0.19 eV, against an overlap of 0.18 eV without spin–orbit coupling. A narrow gap or an overlap can change much with the method, and these results with it. r²SCAN puts empty f bands too low and filled ones too high, so these results would be unreliable if the narrow f bands of La lay near a band edge, which this calculation doesn't tell.", "Within 0.3 eV of their bottom, the conduction bands have minima at a point near k = (0, 0.04, 0.5) (one valley) and at a point near k = (0.08, 0, −0.14) (2 valleys, 0.27 eV higher). Here k is in the reciprocal axes of the conventional cell. Valleys with a barrier of under 15 meV between them count as one. Where two bands cross, the interpolation can make the crossing look like a valley.", "The sums count the calculated bands' states within 1.2 eV of the band edges, with BoltzTraP2's limit on the Fermi function's argument (fd._FD_XMAX) set to 60. For the second set, our script finds the mean squared velocity at each energy in bins of 0.005 meV, on up to eight randomly shifted k-meshes.", "BoltzTraP2 interpolated the bands from 585 k-points that symmetry leaves distinct, and misses further points near the edges by about 1 meV. The crystal's lattice planes lie up to 9.8 Å apart, so each k-point near a band edge was put on a line of 12 across the zone, at right angles to those planes. As a check, the sums were repeated with lines of half as many, and with a Fourier series that is smoother from one line to the next, and on a coarser mesh of the interpolated bands, each time with other random shifts. That changes the given tables of Seebeck coefficients and conductivities by 2% or less, with a coefficient's size taken as at least 86 μV/K and at most 500.", "If the real crystal has a gap, even HSE06 may leave it too narrow or closed, since the structure was relaxed without one, which can move the bonds that set it.", "The undoped values hang on the overlap, and the coefficient above all on the assumption that electrons and holes have the same relaxation time.", "The highest power factor is sought among the dopings of 10¹⁷ to 10²¹ per cm³ that give the coefficient the carriers' own sign, and leave the Fermi level within 0.5 eV of the overlap. At 300, 600 and 900 K its coefficient is under 100 μV/K in size, so the carriers' own conduction of heat would leave a poor thermoelectric.", "The remaining notes are on the crystal's structure and ground state.", "The ground state's bands, in r²SCAN+rVV10, touch or overlap only slightly, and that functional can close a real gap."]}, "run_times": {"this_property": ["r²SCAN single point (12 atoms, 30 k-points): 16 s on 4 vCPUs (Intel Xeon).", "r²SCAN single point (12 atoms, 280 k-points): 10 s on 16 vCPUs (AMD EPYC).", "r²SCAN single point with band energies, 3 runs (12 atoms, 140 k-points): from 12 s (bands at 20 k-points) to 29 s (bands at 222 k-points) on 16 vCPUs (Intel Xeon), summing to 54 s.", "r²SCAN+SOC single point with band energies, 5 runs (12 atoms, 168 k-points): from 32 s (bands at 37 k-points) to 1.7 min (bands at 104 k-points) on 16 vCPUs, summing to 6.1 min.", "r²SCAN+SOC single point with band energies, 2 runs (12 atoms, 168 k-points, bands at 122 k-points): 91 s to 6.2 min each on 16 vCPUs (Intel Xeon).", "BoltzTraP2, band interpolation and Boltzmann transport, 4 runs (12 atoms, 12 bands): from 16 s to 58 s (both of those: 585 irreducible k-points) on 4 vCPUs, summing to 2.1 min.", "BoltzTraP2, band interpolation and search for valleys (12 atoms, 12 bands, 347 irreducible k-points): 8 s on 4 vCPUs (AMD EPYC).", "Together these used 4.1 vCPU-hours."]}}